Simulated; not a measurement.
{"formula": "Ba2MgGe2O7", "space_group": "P-42_1m", "property": "point defect", "of": {"defect": "N on O's site", "site": ["O", "2c", 0, 0.5, 0.8394]}, "method": {"name": "r²SCAN supercell at one k-point, searched from several starting structures in PBEsol, corrected for its size, and set against HSE06's band edges", "program": "VASP 6.6.1, with our DFT code for the band edges and the permittivity, and pydefect 0.10.1 for the correction", "known_error": "Twenty-four acceptors' levels were 0.26 eV from measured ones on average, and mostly too deep; formation energies were 0.5 eV off for Schottky and Frenkel pairs, nearly all in halides, and a like calculation of neutral oxygen vacancies was 0.8 eV off."}, "notes": ["The remaining notes are on the crystal's structure and ground state.", "The gap in r²SCAN is typically 20 to 30% too narrow, by our tests."], "caution": "Some of these results are doubtful; see the notes after them.", "structure": {"cell": {"a": 8.388, "c": 5.562}, "sites": [["Ba", "4e", 0.1651, 0.6651, 0.4911], ["Mg", "2a", 0, 0, 0], ["Ge", "4e", 0.3589, 0.8589, 0.0421], ["O", "2c", 0, 0.5, 0.8394], ["O", "4e", 0.3612, 0.8612, 0.7315], ["O", "8f", 0.0792, 0.1829, 0.8142]], "relaxed_in": "r²SCAN", "starting_structure": "a calculated one from the Materials Project"}, "values": {"host_band_gap_eV": 5.52, "stable_charges": [1, 0, -1], "transition_levels": [{"charges": "+1/0", "above_valence_band_eV": 0.89, "below_conduction_band_eV": 4.62}, {"charges": "0/-1", "above_valence_band_eV": 2.51, "below_conduction_band_eV": 3.01}], "formation_energy_with_fermi_level_at_valence_band_top_eV": {"+1": 1.94, "0": 2.83, "-1": 5.34}, "formation_energy_with_fermi_level_in_mid_gap_eV": 2.59, "growth_for_these_energies": {"favours_the_defect": "most", "chemical_potentials_from_elements_at_0_K_eV": {"N": -1.03, "O": -3.12}, "in_equilibrium_with": ["elemental Ge", "N₂ gas at 1000 K and 1 bar", "solid Ba₂GeO₄ from the Materials Project", "solid MgO from the Materials Project"]}, "unpaired_electrons": {"+1": 2, "0": 1, "-1": 0}, "capture_of_a_carrier": {"charge_before": 0, "captures": "electron", "zero_phonon_line_eV": 3.01, "relaxation_energy_eV": 1.11, "mean_phonon_energy_meV": 58, "huang_rhys_factor": 19.2, "classical_barrier_to_nonradiative_capture_eV": 0.8, "emission_peak_if_radiative_eV": 1.89, "emission_width_at_300_K_eV": 0.67}}, "ground_state": {"method": "r²SCAN", "program": "our DFT code", "energy_above_hull_meV_per_atom": 0, "magnetic_order": "none"}, "notes_on_the_results": {"notes": ["Charges from +1 to −1 were calculated, in a supercell of 48 atoms whose images lie 10.1 Å apart. There, at one mean-value k-point, away from Γ, VASP relaxed 13 defect structures with PBEsol, and then, with r²SCAN, the best at each charge that the defect held. A relaxation stops, often at its first step in the second functional, once it is predicted to gain under 4 meV more in the first or 8 meV in the second, and that gain is counted. One that runs out of steps may have up to 50 meV left. The size correction (after Kumagai and Oba) uses a static permittivity of 7.7 to 8.9 by axis. Of three sites it is on the one that is lowest at a charge of −1, by 0.74 and 0.77 eV in PBEsol. Its other charges were started only there, and on another site its levels may differ.", "Aligned by the mean electrostatic potential, HSE06's valence-band top lies 0.80 eV below r²SCAN's, and its conduction-band bottom 0.33 eV above r²SCAN's, whose gap is 4.39 eV with the supercell's settings. Unless it is said below, a deep level stays put while those edges move, so its depth changes by that edge's shift.", "At a charge of −1, it has 2 Ge at 1.78 Å, where O had 2 Ge at 1.80 Å. At a charge of 0, with one unpaired electron and 73% of the atoms' spin on one N, it has 2 Ge at 1.85 Å, where O had 2 Ge at 1.80 Å. At a charge of +1, with two unpaired electrons and 64% of the atoms' spin on one N, it has 2 Ge at 1.91 Å, where O had 2 Ge at 1.80 Å, and lies 0.3 Å off the site.", "At a charge of 0 the defect can capture an electron from the conduction-band bottom, which frees 3.01 eV. The atoms then move, by 2.6 amu^½ Å in mass-weighted distance, and give 1.11 eV to phonons, so the emission peaks at 1.89 eV. Of that relaxation, 0.45 eV is the correction for the cell's size, mostly for the ions' polarisation beyond it. The motion and its forces are only those within the cell. By the forces that set off that motion, the phonons' mean energy is 58 meV, and so the Huang–Rhys factor is 19. That makes the band 0.60 eV wide at half its height in the cold, and 0.67 eV at 300 K. The two states' parabolas cross 0.80 eV up, which is the classical barrier to capture without light. Any error in HSE06's gap passes into these energies. Stiff modes rule the phonons' mean energy, so the Huang–Rhys factor is a lower bound. The electron is taken from its band's edge, though by this method it first traps itself in this crystal, by perhaps 0.24 eV, which would lower the zero-phonon line by as much. In our tests in GaN, this method's emission peaks were 0.15 to 0.9 eV too low.", "N₂ and O₂ are taken as no richer than at 1000 K and 1 bar, and all else is at 0 K. With the Fermi level less than 0.17 eV below the conduction-band bottom its energy is below zero, so it would form until it had pushed the Fermi level back.", "By this method, the last hole at a charge of +1 is bound hardly more deeply, if at all, than one that traps itself in the perfect crystal, which gains 0.82 eV with its self-interaction avoided. So it may belong or pass to the host, and that charge may not be stable. Each charge's spin was chosen at a k-point that splits degenerate levels, and in PBEsol unless another came close there, so a higher one may be the true one. Only the nearest neighbours are listed, so longer bonds may be left out. HSE06 often makes so wide a gap too narrow, by a few tenths of an eV or, in the widest, by over 2 eV, so levels may lie further from one edge or both than is given, and one just inside the true gap may be missed. The edges' error also passes into the formation energies of charged states, and of those with a shallow or localised carrier."]}, "run_times": {"this_property": ["Our DFT code, r²SCAN single point (24 atoms, 24 k-points): 16 s on 4 vCPUs (AMD EPYC).", "Our DFT code, HSE06 single point with band energies (24 atoms, 16 k-points, bands at 1 k-point): 65 s on 16 vCPUs (AMD EPYC).", "Our DFT code, r²SCAN single point with band energies (24 atoms, 54 k-points, bands at 4 k-points): 25 s on 4 vCPUs (AMD EPYC).", "Our DFT code, r²SCAN DFPT Γ-point phonons, permittivity and Born charges with their ground state (24 atoms, 24 k-points, further k-points of its own for the field's response): 76 s on 16 vCPUs (AMD EPYC).", "pydefect, finite-size charge corrections, 14 runs: 2 to 3 s each on 4 vCPUs (AMD EPYC), summing to 32 s.", "Its runs, timed or not, include those on the perfect crystal, and any on an element, but not those behind its hull of competing phases."]}}